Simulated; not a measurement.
{"formula": "Ba2SnTe2S2", "space_group": "P2_1/m", "property": "relaxed structure and formation energy", "method": {"name": "r²SCAN+rVV10", "program": "dft", "known_error": "On compounds with a large volume per atom in our tests, it missed measured formation enthalpies by 0.06 eV per atom and volumes by 1.7% on average. Its competing phases and elements may have used any of our builds. Put on one zero, their energies agreed within 0.13 meV per atom in nine of ten, but about one magnetic run in fifty ended in another state."}, "notes": ["A learned potential took the relaxation's first steps, and DFT finished it. No distortion of lower symmetry was looked for, except any that an order of spins or orbitals brings, so the crystal may be unstable against one.", "The values with spin–orbit coupling rest on a further run, with no atom moved. All the others leave it out.", "The hull is built from a list of measured and predicted phases of these elements, in the same method. Most of those were relaxed by a learned potential and then loosely by DFT, which in a few left the potential's cell as it was.", "A label such as Ba1 counts that element's sites, in the structure's order.", "The formation energy is relative to bcc Ba, grey Sn, trigonal Te and orthorhombic S₈.", "Our list of phases has no other structure of this formula, so none was compared.", "Without spin–orbit coupling, a narrow gap in r²SCAN+rVV10 of a compound of Sb, Te, Hg or Tl can be too wide as well as too narrow."], "values": {"formation_energy_eV_per_atom": -1.533, "energy_above_hull_meV_per_atom": 0, "cohesive_energy_eV_per_atom": 4.26, "band_gap_eV": 0.98, "gap_is_direct": false, "least_direct_gap_eV": 1.3, "density_g_per_cm3": 5.09, "volume_Å3_per_atom": 33.2, "magnetic_order": "none", "formation_energy_with_spin_orbit_eV_per_atom": -1.53, "band_gap_with_spin_orbit_eV": 0.9, "least_direct_gap_with_spin_orbit_eV": 1.22, "dimensions_of_bonding": 3, "is_polar": false, "nearest_neighbours_Å": {"Sn–S": 2.42, "Sn–Te": 2.71, "Ba–S": 3.2}, "neighbours": {"Ba1": "4 S (2 at 3.20 and 2 at 3.27 Å), 4 Te (1 at 3.56, 1 at 3.63 and 2 at 3.84 Å) and 1 Sn at 3.84 Å [1 more Te at 4.23 Å]", "Ba2": "4 S (2 at 3.21 and 2 at 3.27 Å) and 4 Te (1 at 3.66, 1 at 3.71 and 2 at 3.83 Å) [1 more Te at 4.51 Å]", "Sn": "2 S at 2.42 Å (97° apart) and 2 Te at 2.71 Å [SnS₂Te₂ tetrahedron, angles 97 to 128°]", "Te1": "1 Sn at 2.71 Å and 4 Ba (1 at 3.56, 1 at 3.66 and 2 at 3.83 Å)", "Te2": "1 Sn at 2.71 Å and 4 Ba (1 at 3.63, 1 at 3.71 and 2 at 3.84 Å)", "S": "1 Sn at 2.42 Å and 4 Ba (1 at 3.20, 1 at 3.21 and 2 at 3.27 Å)"}, "lowest_mixture_of_other_formulas": [{"formula": "Ba10Sn5Te14S6", "space_group": "Pm", "share_of_atoms": 0.714, "formation_energy_eV_per_atom": -1.445, "structure_is_from": "OQMD"}, {"formula": "Ba2SnS4", "space_group": "P2_1/c", "share_of_atoms": 0.286, "formation_energy_eV_per_atom": -1.707, "structure_is_from": "the Materials Project"}], "energy_above_that_mixture_meV_per_atom": -13}, "structure": {"cell": {"a": 7.555, "b": 7.127, "c": 9.043, "beta": 107.29}, "sites": [["Ba", "2e", 0.1939, 0.25, 0.0459], ["Ba", "2e", 0.2152, 0.25, 0.5581], ["Sn", "2e", 0.7649, 0.25, 0.6876], ["Te", "2e", 0.5903, 0.25, 0.3791], ["Te", "2e", 0.6083, 0.25, 0.921], ["S", "4f", 0.0124, 0.0034, 0.2582]], "relaxed_in": "r²SCAN+rVV10", "before_relaxation": {"source": "a guess, made by putting other elements into another crystal's structure, and relaxing or resizing it with learned potentials", "space_group": "P2_1/m", "cell": {"a": 7.659, "b": 7.181, "c": 9.041, "beta": 106.9}, "sites": [["Ba", "2e", 0.1954, 0.25, 0.0457], ["Ba", "2e", 0.2154, 0.25, 0.557], ["Sn", "2e", 0.7644, 0.25, 0.6887], ["Te", "2e", 0.5926, 0.25, 0.3801], ["Te", "2e", 0.6054, 0.25, 0.9208], ["S", "4f", 0.0154, 0.0011, 0.2578]]}}, "notes_on_the_results": {"notes": ["Through its 4 Te and 4 S, Ba1 shares faces with 2 Ba, edges with 6 Ba and 3 Sn, and corners with 6 Ba and 2 Sn. Through its 4 Te and 4 S, Ba2 shares faces with 2 Ba, edges with 6 Ba and 4 Sn, and corners with 6 Ba. Through its 2 Te and 2 S, Sn shares edges with 7 Ba, and corners with 2 Ba.", "The relaxed crystal is itself among the listed phases, one built by analogy with a form of Ba₂GeTe₂S₂.", "No moments survive from a start with parallel spins.", "The band gap is indirect, from Γ to the zone-boundary point k = (0.5, 0, 0). The least direct gap lies at a point near k = (0.21, 0, 0.01). Here k is in the reciprocal axes of the conventional cell."]}, "run_times": {"relaxation_and_ground_state": ["The learned potential PET-MAD, first guess at the structure, which DFT may not use (14 atoms): 9 s on 4 vCPUs (Intel Xeon).", "r²SCAN+rVV10 single point, 2 runs (14 atoms): 14 s (18 k-points) and 24 s (24 k-points, spin-polarised) on 4 vCPUs (AMD EPYC).", "r²SCAN+rVV10 single point (14 atoms, 90 k-points): 13 s on 16 vCPUs (AMD EPYC).", "r²SCAN+rVV10 relaxation (14 atoms, 24 k-points, 6 steps): 11 s on 16 vCPUs (AMD EPYC).", "r²SCAN+rVV10 single point with band energies, 2 runs (14 atoms, 24 k-points): 12 s (bands at 21 k-points) and 25 s (bands at 76 k-points) on 16 vCPUs (AMD EPYC).", "r²SCAN+rVV10 single point with band energies (14 atoms, 24 k-points, bands at 10 k-points): 16 s on 4 vCPUs (AMD EPYC).", "r²SCAN+rVV10+SOC single point with band energies (14 atoms, 18 k-points, bands at 14 k-points): 22 s on 16 vCPUs (AMD EPYC).", "Together these used 26 vCPU-minutes."]}}